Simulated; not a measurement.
{"formula": "AgPd2Te3", "space_group": "P-3m1", "property": "plasma frequency and Fermi velocity", "method": {"name": "r²SCAN", "program": "The DFT code and BoltzTraP2 26.3.1", "known_error": "In our tests on 28 metals, its plasma frequencies missed the measured ones by 13% in the median and were mostly too high, most of all in the magnets Fe and FeSn, at 1.7 and 2.6 times the measured."}, "notes": ["BoltzTraP2 interpolated the bands from 4395 irreducible k-points. The sums over the Fermi surface are at 300 K, without spin–orbit coupling. The plasma frequency is Drude's, unscreened. All electrons are taken to have one mean free path λ, which isn't calculated. Correlations that make electrons heavier are left out.", "The remaining notes are on the crystal's structure and ground state.", "r²SCAN puts Cu's and Ag's filled d levels too high, so such a compound's gap is typically 0.6 to 1.1 eV too narrow, and can close."], "values": {"plasma_frequency_eV": 1.75, "rms_fermi_velocity_1e5_m_per_s": 3.68, "resistivity_times_mean_free_path_1e-16_ohm_m2": 73.6, "lowest_plasma_frequency_eV": 1.14, "highest_plasma_frequency_eV": 1.98, "resistivity_times_mean_free_path_along_best_axis_1e-16_ohm_m2": 60.5, "resistivity_times_mean_free_path_along_worst_axis_1e-16_ohm_m2": 129}, "structure": {"cell": {"a": 8.017, "c": 5.237}, "sites": [["Ag", "2d", "1/3", "2/3", 0.3264], ["Pd", "1a", 0, 0, 0], ["Pd", "3e", 0.5, 0, 0], ["Te", "6i", 0.1752, 0.8248, 0.7502]], "relaxed_in": "r²SCAN", "starting_structure": "a calculated one from the Alexandria database"}, "ground_state": {"method": "r²SCAN", "program": "dft", "energy_above_hull_meV_per_atom": 30, "magnetic_order": "none"}, "notes_on_the_results": {"notes": ["The plasma frequency is 1.98 eV in the ab plane and 1.14 along c, with a root mean square of 1.75. On their own k-mesh, these sums have 0.21 states per eV and atom at the Fermi level.", "The resistivity times λ is 60.5 × 10⁻¹⁶ Ω m² in the ab plane and 129 along c, with a harmonic mean of 73.6."]}, "run_times": {"this_property": ["r²SCAN single point with band energies, 16 runs (12 atoms, 180 k-points): from 10 s (bands at 37 k-points) to 79 s (bands at 879 k-points) on 16 vCPUs (Intel Xeon), summing to 14 min.", "BoltzTraP2, band interpolation and Boltzmann transport, 5 runs (12 atoms, 5 bands): from 3 s (224 irreducible k-points) to 19 s (1,539 irreducible k-points) on 4 vCPUs (Intel Xeon), summing to 34 s.", "BoltzTraP2, band interpolation and Boltzmann transport (12 atoms, 5 bands, 4,395 irreducible k-points): 70 s on 32 vCPUs (AMD EPYC).", "Together these used 4.4 vCPU-hours."]}}